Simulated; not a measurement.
{"fragment": "SiBr2Cl", "formula": "SiBr2Cl", "face": "TaSi₂(10-12)", "about": "Part of a network of reactions for the thermal atomic layer deposition of TaSi2 on itself. The slab was cut from the crystal at rev-vdW-DF2's lattice (a = 4.800, c = 6.586 Å), and is 7.6 Å thick, with its lowest 52% of atoms held and Si outermost. In rev-vdW-DF2 it had the lowest surface energy of 24 endings of 6 low-index faces that aren't polar, each in its smallest cell, at chemical potentials midway between those of the film's equilibria with its two neighbouring solids. In rev-vdW-DF2's tests of this slab with Cl, CO and an adatom, a finer k-mesh than the energies' moved an energy of adsorption by up to 0.009 eV (0.6%), a wider cell (where the site was the same) by 0.01 eV (0.7%), and more held layers by 0.06 eV (3.8%), where the percentages are of those energies' mean size.", "method": "Plane-wave PAW DFT. rev-vdW-DF2 made the structures and vibrations, from starts that learned potentials proposed, and r²SCAN+rVV10, optB88-vdW and RPBE are single points on those structures. optB88-vdW is close kin to rev-vdW-DF2, so their agreement shows little, and RPBE has no dispersion, so it binds large fragments too weakly. A star marks what is adsorbed. Each fragment is alone in its cell on a clean face, where a film that grows is crowded and rough. Energies are electronic, with no zero-point energy unless they say so. The slab is Ta27Si60, with its lowest 45 atoms held, in a cell of 1.53 nm² by 25 Å, with a dipole correction. Its k-mesh is 2×2 shifted for structures and 3×3 shifted for energies, which are extrapolated from a Gaussian smearing of 0.2 eV. Each energy had a search for lower electronic states. rev-vdW-DF2's also tested for a magnet, and the other methods have spin only where it found one. Free molecules and solids were relaxed in rev-vdW-DF2 too, in cells and meshes of their own, and each method has one cutoff for them and the slab. Atoms count as bonded within 1.22 times the sum of their covalent radii plus 0.1 Å, and hollows of different stacking aren't told apart. Wavenumbers are with the slab held still, so by the reduced mass the stretch of a bond to one of its atoms is too low, by up to about half where that atom is much the lighter.", "search": "The learned potential PET-MAD relaxed 112 starts, which were made by docking it at random sites. It then tried 64 changes to the lowest. Another learned potential relaxed 144 more starts. DFT relaxed 5 of the proposed structures.", "known_errors": ["Against 9 binding energies of H, O and small molecules on Ru, Rh and Ir, derived from measurements, the mean absolute error was 0.33 eV (29% of the mean size) in rev-vdW-DF2, 0.49 (43%) in r²SCAN+rVV10, 0.33 (29%) in optB88-vdW and 0.29 (25%) in RPBE. In rev-vdW-DF2, all of them were too strong. RPBE's error is mostly that of NH₃ and two alkanes, which it binds too weakly or not at all. In rev-vdW-DF2, 7 differences between them of over 0.2 eV (0.61 on average) were 25% off, and 100% had the right sign. So rev-vdW-DF2 missed our pass mark (0.2 eV and 25%, with differences under 50% off and 85% right in sign). Trends between faces are barely tested. No measured case had a halogen, a precursor or a large ligand, or was on Mo or a compound.", "A random 75 early fragments were searched again, about three times as hard and from another seed. In rev-vdW-DF2 that found a state over 0.1 eV lower (3% of a mean formation energy) in 6 of them, by at most 0.8 eV. The larger ones among them had had about 50 to 65 starts on PET-MAD, where later ones have 112."], "first_starts_that_became_something_else_on_PET-MAD": {"SiBrCl* + Br*": 25, "SiBr* + Br* + Cl*": 4, "SiCl* + 2 Br*": 3, "SiBr2* + Cl*": 3}, "formation_energy_eV": {"reaction": "HCl(g) + SiH4(g) + 2 HBr(g) → SiBr2Cl* + 3.5 H2(g)", "rev-vdW-DF2": -3.42, "r²SCAN+rVV10": -3.43, "optB88-vdW": -3.47, "RPBE": -2.16, "range": "1.31 eV, 42% of their mean size (0.05 eV without RPBE)", "signs": "agree"}, "in_rev-vdW-DF2": {"bonded": "Si to 1 Ta; Br to 1 Ta", "bonds_to_the_slab_Å": {"Si2–Ta(s)": [2.58], "Br3–Ta(s)": [2.97]}, "own_bonds_Å": {"Cl1–Si2": 2.1, "Si2–Br3": 2.44, "Si2–Br4": 2.29}, "bader_charge_e": -0.53, "bader_charges_e": {"Cl1": -0.73, "Si2": 1.38, "Br3": -0.56, "Br4": -0.62}, "work_function_eV": {"clean": 4.94, "with_it": 5.15}, "d_band_centre_of_the_bonded_atoms_when_clean_eV": 0.62, "largest_move_of_a_slab_atom_Å": 0.17, "wavenumbers_cm-1": "25 33 45 70 86 98 114 131 187 269 381 477", "poses_and_their_eV_above_it_on_the_structures_mesh": [["Si to 1 Ta; Br to 1 Ta", 0.0], ["Si to 1 Ta", 0.07], ["Cl to 1 Ta; Si to 1 Si and 1 Ta; Br to 1 Si", 0.2]], "structure_Å": "Cl1 0.00 0.00 3.08; Si2 -1.49 -0.67 1.75; Br3 -2.99 1.26 1.76; Br4 -2.64 -2.13 3.09; Ta(s) -1.07 -1.10 -0.75; Ta(s) -2.48 1.81 -1.12"}, "doubts": ["Some of these results are doubtful; see the notes after them."], "notes_on_the_results": {"doubts": ["In DFT 1 of its 5 starts didn't stay whole, and the lowest of those became SiBrCl* + Br*, so this minimum may be a high and short-lived one, whose energy is no guide to how strongly the face binds it."]}, "run_times": ["a search for a fragment's poses with the learned potential PET-MAD (91 atoms): 526 s on 16 vCPUs (AMD EPYC).", "relaxations with a learned potential, and not DFT (91 atoms): 21 s on one shared H100.", "rev-vdW-DF2 relaxation of a slab, 6 runs (87 to 91 atoms): 36 to 531 s each on 16 vCPUs (AMD EPYC).", "rev-vdW-DF2 single point on a slab, with a search for lower electronic states, 3 runs (87 to 91 atoms): 24 to 426 s each on 16 vCPUs (AMD EPYC).", "r²SCAN+rVV10 single point on a slab, with a search for lower electronic states, 2 runs (87 to 91 atoms): 135 to 324 s each on 16 vCPUs (AMD EPYC).", "optB88-vdW single point on a slab, with a search for lower electronic states, 2 runs (87 to 91 atoms): 43 to 124 s each on 16 vCPUs (AMD EPYC).", "RPBE single point on a slab, with a search for lower electronic states, 2 runs (87 to 91 atoms): 48 to 76 s each on 16 vCPUs (AMD EPYC).", "rev-vdW-DF2 force constants of an adsorbate by finite differences in the DFT code (91 atoms): 701 s on 16 vCPUs (AMD EPYC)."]}